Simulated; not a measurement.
{"formula": "Rb4KAg3F12", "space_group": "I4/mmm", "property": "a calculation that gave no result", "of": {"calculation": "a fit to the energies of spin orders", "settings": {"transition": "Néel"}}, "method": {"name": "a fit to the energies of spin orders, for the crystal as relaxed in r²SCAN", "program": "The DFT code for the ground state"}, "notes": ["The remaining notes are on the crystal's structure and ground state.", "r²SCAN can choose the wrong magnetic order, or give one to a crystal that really has none."], "caution": "Some of these results are doubtful; see the notes after them.", "structure": {"cell": {"a": 8.951, "c": 8.788}, "sites": [["Rb", "8f", 0.25, 0.25, 0.25], ["K", "2a", 0, 0, 0], ["Ag", "2b", 0, 0, 0.5], ["Ag", "4c", 0, 0.5, 0], ["F", "4d", 0, 0.5, 0.25], ["F", "4e", 0, 0, 0.2691], ["F", "8i", 0.2738, 0, 0], ["F", "8j", 0.2616, 0.5, 0]], "relaxed_in": "r²SCAN", "starting_structure": "a calculated one from the Alexandria database"}, "ground_state": {"method": "r²SCAN", "program": "dft", "energy_above_hull_meV_per_atom": 9, "magnetic_order": "antiferromagnetic", "kind_of_order_is_decided_in_this_method": false}, "notes_on_the_results": {"notes": ["Those differ slightly, which adds to the error of any difference between the runs, and can by itself fail a check.", "The calculation in r²SCAN gave no ordering temperature. The couplings were to be fitted to the energies of collinear orders. 12 runs were made, in cells of up to 80 atoms, of which 4 are left out, for moments that changed their sizes or directions. The k-meshes have 18 to 36 points. That leaves too few to fix the couplings, so there are no values. Spins that turn over or change size with their order don't follow a Heisenberg model.", "The remaining notes are on the crystal's structure and ground state.", "The crystal's relaxation began in space group Im-3m with 20 atoms in the primitive cell, and didn't keep that symmetry.", "The magnetic order is undecided, since the states that were compared may fill their orbitals differently.", "Against the structure on which the magnetic orders were first compared, the lowest one's relaxation strains the crystal by up to 1.0% and shifts atoms by up to 0.10 Å.", "Without a U, the gap in r²SCAN of a compound with moments on an open d shell can be several times too narrow."]}, "run_times": {"this_calculation": ["r²SCAN single point, 11 runs (spin-polarised): from 20 s to 47 s (both of those: 40 atoms, 36 k-points) on 16 vCPUs, summing to 5.9 min.", "r²SCAN single point (40 atoms, 36 k-points, spin-polarised): 51 s on 16 vCPUs (Intel Xeon).", "Together these used 1.8 vCPU-hours."]}}